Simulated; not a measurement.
{"material": "amorphous Si₇₁La₁₈B₁₁ oxynitride with 27% N", "nominal_atomic_percent": {"B": 4.18, "La": 6.83, "N": 16.75, "O": 45.29, "Si": 26.95}, "how_its_cells_were_made": "The learned potential PET-MAD-S 1.6 cooled 6 melts of about 101 atoms (starting temperature 4200 to 4500 K) at 120 K/ps, with its pressure corrected to DFT's, to 45% of their starting temperature, and then to 300 K in a few ps. VASP, in r²SCAN+rVV10 without spin, then relaxed each glass's atoms and volume at 0 K. Springs kept the hot anions from pairing. So fast a quench leaves more disorder than a real glass has, and the composition may really crystallise or unmix.", "cell": "Number 3 of 6. One cell's values scatter about the glass's.", "atoms_in_the_cell": {"B": 4, "La": 7, "N": 17, "O": 45, "Si": 27}, "structure": {"method": "A learned potential's quench, last relaxed in r²SCAN+rVV10 by our DFT code.", "cubic_cell_side_angstrom": 11.123, "positions_angstrom": {"B": [[5.5, 9.07, 10.86], [0.36, 2.73, 2.23], [6.62, 9.86, 8.73], [0.39, 10.32, 7.19]], "La": [[7.51, 5.62, 4.4], [8.3, 1.86, 2.91], [5.3, 10.73, 2.63], [2.22, 9.44, 10.11], [1.0, 0.65, 4.29], [6.01, 0.68, 5.98], [9.32, 9.21, 3.8]], "N": [[8.9, 8.59, 8.08], [0.37, 3.27, 3.68], [10.35, 8.88, 1.63], [1.49, 11.08, 6.71], [10.21, 6.52, 7.7], [1.68, 10.23, 1.05], [1.65, 7.58, 1.75], [7.3, 6.58, 6.77], [6.46, 5.98, 0.65], [0.62, 9.01, 7.79], [1.29, 1.8, 1.87], [0.14, 4.84, 5.55], [6.45, 9.91, 10.16], [7.49, 10.91, 8.12], [10.18, 10.9, 7.21], [6.43, 1.05, 3.93], [5.0, 3.72, 7.02]], "O": [[9.75, 7.04, 5.0], [2.84, 0.7, 9.04], [7.95, 6.37, 9.36], [8.31, 7.86, 0.31], [3.14, 0.32, 2.94], [2.75, 2.3, 6.83], [4.82, 6.62, 8.07], [0.63, 1.81, 8.38], [0.73, 9.51, 3.63], [9.14, 10.21, 10.67], [4.28, 8.81, 10.4], [10.7, 2.19, 6.03], [6.06, 8.91, 7.87], [10.71, 8.15, 10.11], [6.4, 4.3, 9.55], [2.69, 4.94, 7.56], [3.29, 8.04, 3.97], [10.5, 5.79, 1.56], [7.67, 1.25, 10.38], [4.88, 2.25, 9.48], [2.59, 3.05, 10.36], [9.24, 1.99, 8.35], [1.16, 7.12, 5.98], [1.71, 4.99, 0.72], [3.58, 0.88, 0.39], [5.88, 8.64, 1.03], [5.21, 7.57, 5.66], [8.78, 3.54, 4.92], [10.42, 3.15, 1.4], [4.3, 4.16, 0.94], [2.85, 4.17, 5.08], [7.44, 11.03, 1.47], [4.14, 6.49, 2.02], [5.78, 4.81, 3.12], [4.77, 10.06, 4.89], [9.87, 0.45, 3.73], [3.1, 8.8, 6.5], [7.46, 7.58, 2.85], [8.44, 4.42, 2.5], [2.33, 7.29, 8.48], [8.03, 9.97, 5.72], [8.71, 4.56, 11.01], [6.86, 2.28, 7.95], [3.48, 5.54, 10.03], [1.77, 5.67, 3.24]], "Si": [[1.4, 4.48, 4.43], [3.52, 1.75, 10.13], [7.68, 10.85, 11.02], [9.48, 4.5, 1.32], [10.46, 1.46, 7.47], [7.35, 5.3, 10.42], [1.97, 1.19, 7.69], [2.89, 7.05, 2.8], [8.66, 10.03, 7.19], [3.41, 3.8, 6.62], [0.81, 9.15, 2.04], [7.07, 7.49, 1.28], [5.91, 7.4, 7.14], [10.46, 8.07, 8.48], [2.34, 0.6, 1.54], [5.69, 3.3, 8.46], [10.78, 6.39, 6.06], [5.25, 5.28, 1.71], [4.1, 8.66, 5.24], [7.85, 1.33, 8.78], [1.83, 8.04, 7.09], [8.46, 6.88, 7.9], [3.03, 4.43, 11.1], [10.35, 3.47, 5.06], [9.65, 8.76, 0.16], [3.4, 6.04, 8.51], [0.94, 6.03, 1.66]]}}, "density": {"method": "The volume that VASP's r²SCAN+rVV10 gave after the learned potential's quench.", "known_error": "It was 4% from the measured density (root mean square) in 45 oxide glasses and dense films.", "g_per_cm3": 3.3}, "thermal_conductivity": {"method": "Calculated by the harmonic theory of Allen and Feldman, in r²SCAN+rVV10 without spin, by our plane-wave PAW DFT code. That relaxed the cell's atoms again at its volume, to 0.003 eV/Å, and found its force constants by perturbation theory, at 500 eV and Γ. They were interpolated to 4×4×4 wavevectors, with the long-ranged forces of the Born charges. A mode's diffusivity sums its couplings to the others by the heat flux, and we gave that sum's delta function a Gaussian's standard deviation of 1.5 meV, which is four spacings of the lower half of the modes. The modes have Bose–Einstein statistics, and the structure is frozen at every temperature. Anharmonicity, the long free paths of sound waves, any electrons' heat and a film's interfaces are left out.", "known_error": "It usually reads low, and it failed its check on films. For about 55 bulk oxide glasses at room temperature, it gave a median 0.8 of the measured value, and 0.65 to 1.1 for eight in ten. About a quarter of those were measured as diffusivities, which we multiplied by our own heat capacities. For 19 oxide and nitride films the median was 0.8 too, but that range was 0.5 to 1.6, and it predicted the changes between one laboratory's films no better than assuming none. In–Zn and In–Ga–Zn oxides read 0.45 to 0.75, and no oxide of Hf or Zr could be checked. Other temperatures are nearly unchecked, and the cold values can be much lower still, as Si₃N₄'s was at 100 K.", "at_300_k_w_per_m_k": 0.8, "along_x_y_and_z_at_300_k_w_per_m_k": [0.921, 0.738, 0.741], "by_temperature_w_per_m_k": {"100 K": 0.375, "150 K": 0.536, "200 K": 0.652, "250 K": 0.736, "300 K": 0.8, "400 K": 0.887, "500 K": 0.942, "600 K": 0.977}}, "dielectric_response": {"method": "Perturbation theory in r²SCAN+rVV10 by our DFT code, on a shifted 2×2×2 mesh, with the ions' part from the harmonic modes at Γ. One soft mode can dominate that part in a cell.", "known_error": "These weren't themselves checked against measurements. In 356 oxide cells both constants were a median 2% above those of a method in VASP, whose static constant erred by about 25% against measured oxides. That one was 1.6 to 1.8 times too high for five of nine films with much La or Zr, and only 0.4 to 0.6 of the four highest measured constants, those of Nb₂O₅, SrTa₂O₆, LaLuO₃ and a bismuth borate.", "electronic_dielectric_constant": 3.0, "static_dielectric_constant": 9.46, "mean_born_charges_e": {"B": 2.13, "La": 3.77, "N": -2.23, "O": -1.89, "Si": 3.26}}, "run_times": ["r²SCAN+rVV10 relaxation, perturbation theory with a field and Allen–Feldman sums in our DFT code (100 atoms): 476 s on 16 vCPUs (AMD EPYC)."]}